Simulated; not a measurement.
{"formula": "BaIn2O4", "space_group": "Fd-3m", "property": "orbital make-up of the electronic states", "method": {"name": "r²SCAN, with Löwdin's projections of the states", "program": "our DFT code", "known_error": "In our tests on 61 crystals, our DFT code and VASP agreed within 0.05 eV on a centre and 1 point on a share nine times in ten, but another choice of orbitals often changes a share by 10 to 60% of itself, and typically moves a centre by 0.1 eV, or by 0.3 for an early metal's d and 0.7 for a metal's p."}, "notes": ["Our DFT code projects the states on free atoms' orbitals, made orthogonal by Löwdin's method, and our own script averages over energy, so counts and shares are approximate.", "A shell's centre is the mean energy of the middle 80% of its filled states, over all its element's atoms, and its marks are the means around their 10% and 90% points. Its count includes its share of the bonds, so a formally empty shell has one too.", "What a shell has below the lowest energy that is counted, as in the 2s bands of N, O and F, is left out, so its count can be short.", "Energies are from the valence-band top, and states are counted down to −12 eV, or −17 for Ba 5p and In 5s. A shell may have gaps between its marks, so its centre is a mean and needn't be a level. Weight in a distant band can pull a mark far out, and the centre too.", "The shares of the highest filled and the lowest empty state are means over any states that are degenerate with them. Those within 0.3 eV can differ, since a flatter band nearby can outweigh that state.", "The empty d shell of Ba is projected on for the shares, and not for the counts.", "The d shell of Ba is wide enough to take in part of the neighbours' states, so its weight in the filled states can be too high.", "These states are calculated without spin–orbit coupling, which would split Ba 5p and In 5p.", "The remaining notes are on the crystal's structure and ground state.", "The gap of an oxide of Zn, Cd, In or tetravalent Sn in r²SCAN is often half the real one."], "caution": "Some of these results are doubtful; see the notes after them.", "values": {"filled_shells": {"Ba 5p": {"electrons_per_atom": 5.8, "centre_eV": -9.95, "lower_mark_eV": -10.3, "upper_mark_eV": -8.0}, "In 5s": {"electrons_per_atom": 0.6, "centre_eV": -4.21, "lower_mark_eV": -4.6, "upper_mark_eV": -3.4}, "In 5p": {"electrons_per_atom": 0.8, "centre_eV": -2.4, "lower_mark_eV": -3.8, "upper_mark_eV": -1.2}, "O 2p": {"electrons_per_atom": 5.1, "centre_eV": -1.5, "lower_mark_eV": -3.9, "upper_mark_eV": -0.1}}, "shares_within_0.3_eV_of_the_valence_band_top_percent": {"O 2p": 90, "Ba 5d": 3, "the rest": 6}, "shares_within_0.3_eV_of_the_conduction_band_bottom_percent": {"In 5s": 22, "O 2p": 12, "In 5p": 1, "the rest": 65}, "shares_of_the_highest_filled_state_percent": {"O 2p": 90, "Ba 5d": 4, "the rest": 6}, "shares_of_the_lowest_empty_state_percent": {"In 5s": 22, "O 2p": 9, "the rest": 69}}, "structure": {"origin_choice": 2, "cell": {"a": 9.654}, "sites": [["Ba", "8a", 0.125, 0.125, 0.125], ["In", "16d", 0.5, 0.5, 0.5], ["O", "32e", 0.2717, 0.2717, 0.2717]], "relaxed_in": "r²SCAN", "starting_structure": "a calculated one from the Open Quantum Materials Database"}, "ground_state": {"method": "r²SCAN", "program": "our DFT code", "energy_above_hull_meV_per_atom": 65, "magnetic_order": "none"}, "notes_on_the_results": {"notes": ["The highest energy at which Ba 5p holds most of the states is −9.70 eV, and the next band begins 5.20 eV above that.", "The rest of the states lies in shells that aren't named, such as most elements' outer s, or in no orbital, as between the atoms. At the conduction-band bottom it is so large that the named shells are a poor description. Most metals' empty p shells aren't projected on, so their neighbours' counts and shares take in part of that weight.", "The remaining notes are on the crystal's structure and ground state.", "The crystal lies 65 meV per atom above another structure of this formula, one from OQMD in space group P2_1/m.", "Another structure of this formula, one from the Materials Project in space group P2_1/c, lies 45 meV per atom below the crystal."]}, "run_times": {"this_property": ["Our DFT code, r²SCAN single point with density of states, 2 runs (14 atoms, 5×5×5 k-mesh, 10×10×10 k-mesh for the density of states): 9 to 10 s each on 16 vCPUs (AMD EPYC).", "Of these, the runs added for the analysis of the shells (methods run: r²SCAN) used 2.4 vCPU-minutes.", "Of these, the runs added for the analysis of the band edges (methods run: r²SCAN) used 2.7 vCPU-minutes.", "A calculation may also rest on runs that weren't added for it."]}}